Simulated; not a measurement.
{"formula": "Y12Mn5C15", "space_group": "P-62m", "property": "electric field gradients and quadrupole couplings", "method": {"name": "r²SCAN", "program": "dft", "known_error": "In our tests on 74 crystals, none a known magnet or with a U, 83 quadrupole couplings lay typically 10% from the measured ones, but small ones can be far off, and in four salts with nearly degenerate d orbitals Fe's Mössbauer splittings were mostly 1.6 to 3 times too large."}, "notes": ["The gradients are for atoms at rest. Vzz is the tensor's principal value of largest size. A coupling is the size of eQVzz/h, for the isotope's tabulated quadrupole moment Q (Stone, IAEA, INDC(NDS)-0833, 2021). A site's number counts its element's sites in the structure's order.", "The gradients are those of the magnetic state, whose order, uneven filling of the orbitals or slight distortion can give a site a gradient or an asymmetry that the structure's symmetry forbids. Where it makes a site's atoms differ, the largest is given. An NQR line leaves out the hyperfine field of that order, which would split it.", "The remaining notes are on the crystal's structure and ground state.", "r²SCAN can give a metal moments that are too large, or that the real one lacks, and can choose the wrong order."], "structure": {"cell": {"a": 10.496, "c": 5.066}, "sites": [["Y", "3f", 0.2071, 0, 0], ["Y", "3f", 0.5714, 0, 0], ["Y", "6k", 0.1854, 0.455, 0.5], ["Mn", "2c", "1/3", "2/3", 0], ["Mn", "3g", 0.8462, 0, 0.5], ["C", "3g", 0.205, 0, 0.5], ["C", "3g", 0.5453, 0, 0.5], ["C", "3g", 0.6731, 0, 0.5], ["C", "6j", 0.1976, 0.4784, 0]], "relaxed_in": "r²SCAN", "starting_structure": "a calculated one from the Materials Project"}, "values": {"sites": {"Y1": {"Vzz_1e21_V_per_m2": -10.1, "asymmetry": 0.23}, "Y2": {"Vzz_1e21_V_per_m2": 4.31, "asymmetry": 0.27}, "Y3": {"Vzz_1e21_V_per_m2": 5.56, "asymmetry": 0.18}, "Mn1": {"Vzz_1e21_V_per_m2": 8.19, "asymmetry": 0.0, "Vzz_axis": "along c", "isotope": "55Mn", "quadrupole_coupling_size_MHz": 65.4, "highest_NQR_line_MHz": 19.6}, "Mn2": {"Vzz_1e21_V_per_m2": 9.72, "asymmetry": 0.52, "Vzz_axis": "along c", "isotope": "55Mn", "quadrupole_coupling_size_MHz": 77.6, "highest_NQR_line_MHz": 22.2}, "C1": {"Vzz_1e21_V_per_m2": 1.23, "asymmetry": 0.31}, "C2": {"Vzz_1e21_V_per_m2": -2.72, "asymmetry": 0.43}, "C3": {"Vzz_1e21_V_per_m2": -4.03, "asymmetry": 0.48}, "C4": {"Vzz_1e21_V_per_m2": -2.27, "asymmetry": 0.67}}}, "ground_state": {"method": "r²SCAN", "program": "dft", "energy_above_hull_meV_per_atom": 0, "magnetic_order": "ferrimagnetic"}, "notes_on_the_results": {"notes": ["By Löwdin's projections, Mn1's d orbitals hold 5.72 electrons, and dxy + dx²−y² − (dxz + dyz)/2 − dz² is −0.28, with z along the axis of Vzz; Mn2's d orbitals hold 5.72 electrons, and dxy + dx²−y² − (dxz + dyz)/2 − dz² is −0.23, with z along the axis of Vzz. These counts move charge from anions to cations, so they compare only between sites with like neighbours, and to about 0.03 electron. A positive imbalance makes Vzz more positive, but uneven p orbitals, which aren't counted, often outweigh it.", "At Y1, Y2, Y3, C1, C2, C3 and C4, a coarser mesh of k-points may change the gradient by up to a quarter, or by 0.04 × 10²¹ V/m² where it is small."]}, "run_times": {"this_property": ["r²SCAN single point with electric field gradients, 2 runs (32 atoms, spin-polarised): 1.7 min (128 k-points) and 2.3 min (250 k-points) on 16 vCPUs (AMD EPYC).", "r²SCAN single point (32 atoms, 250 k-points, spin-polarised): 2.4 min on 16 vCPUs (AMD EPYC).", "Together these used 1.7 vCPU-hours."]}}